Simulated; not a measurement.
{"material": "Fm-3m Co₂MnGa(100) on C2/m CuAl(001)", "family": "joints between two conductors", "design": {"substrate": "CuAl", "film": "Co2MnGa", "fit": 1}, "method": "One abrupt interface between two stoichiometric slabs in vacuum, at 0 K, with the film strained to the substrate. Indices are on the axes of each space group's standard setting. Each crystal was relaxed beforehand in r²SCAN+rVV10 in VASP. The learned potential PET-MAD ranked its faces and endings, and with D3 chose the arrangement, and but for magnetic metals and some other magnets set the film's thinning and inner displacements and each slab's far face, which DFT holds as they are. r²SCAN+rVV10 in our DFT code (PAW, 480 eV, dipole correction) relaxed up to 6 Å on each side of the interface, and the same atoms of each slab alone, for up to three pairs of endings. The values are those of the pair with the highest work of separation less the cost of its two cuts, which is the potential's less what the bare slabs gain in DFT.", "check_against_measurements": {"summary": "The works were compared with published values for 30 pairs. The 6 pairs of solid elements, whose values rest on estimated surface energies, were 0.27 J/m² off (root mean square), but the 24 of a metal on a carbide, nitride or boride, mostly measured as liquid drops and then raised by 28% (the median by which the solid metals' calculated surface energies exceed their liquids' measured surface tensions), were 1.3 J/m² too high on average, and their differences hardly beat predicting none (1.15 against 1.26 J/m²). The work functions of 41 faces, nearly all of elements, were 0.31 eV off, and 0.11 eV too low on average. Works between other compounds, and the distance, are unchecked. About a fifth of the library was added after this comparison: most of its magnets, ordered alloys and semimetals, every crystal of over 24 atoms, and those with Pr, Nd or a noble gas.", "properties": {"work of separation": {"bar": "missed, with an error in a change of 1.18 J/m², against a bar of 0.45 and 1.44 for predicting no change", "least_change_taken_as_resolved": "1.45 J/m²"}, "contact potential": {"bar": "missed, with an error in a change of 0.41 eV, against a bar of 0.30 and 0.82 for predicting no change", "least_change_taken_as_resolved": "0.45 eV"}}}, "warnings": ["r²SCAN often makes a magnetic metal's moments too large, as it may Co₂MnGa's.", "Nothing tests how far the two crystals would react in time, or whether this interface could be grown. Other faces, endings or oxygen contents can give very different values."], "substrate": {"formula": "CuAl", "space_group": "C2/m", "lattice_lengths_A": [11.932, 4.062, 6.834], "face": "(001)", "cells_in_the_ending": 1, "outer_planes_before_relaxing": "CuAl₂, Cu₂ at 1.3 Å, Al₂ at 2.7 Å", "on_the_relaxed_bare_face": "each element's outermost atom lies at a depth of 0.0 Å for Al and 0.0 Å for Cu", "bare_work_function_eV": 4.02}, "film": {"formula": "Co2MnGa", "space_group": "Fm-3m", "lattice_lengths_A": [5.66, 5.66, 5.66], "face": "(100)", "cells_in_the_ending": 1, "outer_planes_before_relaxing": "Co₂, MnGa at 1.4 Å, Co₂ at 2.8 Å", "on_the_relaxed_bare_face": "each element's outermost atom lies at a depth of 0.0 Å for Co, 1.5 Å for Ga and 1.6 Å for Mn", "note": "The lattice lengths are the unstrained crystal's, and the bare levels the strained film's.", "bare_work_function_eV": 4.39}, "fit": "3 cells of Co₂MnGa(100) on 2 of CuAl(001), with [011] along [010], in 48.5 Å² and 120 atoms; the film is strained by +1.5% and −0.6% in the plane and −0.5% along its normal", "values": {"work_of_separation_J_per_m2": 4.75, "shortest_distance_across_A": 2.32, "contact_potential_eV": 0.37}, "standard_errors": {}, "definitions": {"work_of_separation_J_per_m2": "The energy to part the interface into two relaxed slabs, with the film still strained.", "shortest_distance_across_A": "The shortest distance between an atom of the substrate and one of the film.", "contact_potential_eV": "The film's work function less the substrate's, on the bare faces that join."}, "search": ["the learned potential PET-MAD, with D3's dispersion, relaxed 48 placings of 6 pairs of endings, and has a work of separation of 4.95 J/m² for this one", "CuAl ends, before relaxing and in one cell of its face, in CuAl₂, Cu₂ at 1.3 Å, Al₂ at 2.7 Å", "Co₂MnGa ends, before relaxing and in one cell of its face, in Co₂, MnGa at 1.4 Å, Co₂ at 2.8 Å", "the potential has no spin, and was given Ni in place of Co and Cr in place of Mn", "in the search, magnetic Co₂MnGa kept its bulk's structure throughout"], "other_endings": ["in the same DFT with CuAl ending in Cu₂, Al₂ at 1.4 Å, Al at 1.7 Å, Cu₂ at 3.0 Å, which ranks 0.61 J/m² behind: contact potential −0.09 eV and work of separation 4.14 J/m², with a bare work function of 4.49 eV for CuAl and Co–Cu nearest across (its joined cell's furthest atom, of Co, moved 0.90 Å)", "in the same DFT with CuAl ending in Cu₂, CuAl₂ at 1.3 Å, Cu₂ at 2.7 Å, which ranks 0.95 J/m² behind: contact potential −0.39 eV and work of separation 3.92 J/m², with a bare work function of 4.78 eV for CuAl and Co–Cu nearest across (its joined cell's furthest atom, of Co, moved 0.30 Å)"], "bonding": "shortest distance across 2.32 Å (Co–Al, the film's atom first); contacts within 1.17 times their covalent radii and 0.7 Å of both atoms' shortest: Co–Al 33.0 per nm² at 2.32–2.60 Å, Co–Cu 24.8 per nm² at 2.45–2.80 Å, Mn–Al 4.1 per nm² at 2.77–2.79 Å, Ga–Al 4.1 per nm² at 2.83–2.84 Å, Mn–Cu 2.1 per nm² at 2.92 Å, Ga–Cu 2.1 per nm² at 2.97 Å", "magnetism": ["bulk Co₂MnGa is ferromagnetic, with 0.8 µB on Co and 3.0 µB on Mn and 4.4 µB for each formula unit, which came lowest from 10 collinear starts in VASP's r²SCAN before it was relaxed, by 36 meV for each magnetic atom; longer and non-collinear orders weren't tried, and the real crystal's may differ", "in our DFT code's spheres, which differ from VASP's, its magnetic atoms nearest the interface have 0.2 to 1.2 µB on Co, against 1.9 µB on Co at the bare face; inside the slab they have 2.9 µB on Mn and 0.9 µB on Co", "with spins started as in the bulk, the joined cell has 71.5 µB, and its parts 78.0"], "moments_of_the_structures_atoms_bohr_magnetons": [0.0, 0.0, 0.0, 0.0, 0.0, 0.0, 0.0, 0.0, 0.0, 0.0, 0.0, 0.0, -0.0, 0.0, 0.0, 0.0, 0.0, -0.0, 0.0, -0.0, -0.0, -0.0, -0.0, 0.0, 0.0, 0.0, -0.0, -0.03, -0.0, -0.04, 0.0, 0.0, 0.0, 0.0, 0.0, 0.0, 0.0, 0.0, 0.0, 0.0, 0.0, 0.0, 0.0, 0.0, 0.0, -0.0, -0.0, 0.0, 0.0, 0.0, 0.0, -0.0, 0.0, -0.0, 0.0, -0.0, 0.01, -0.04, 0.03, -0.03, 3.71, -0.08, 1.15, 1.14, 2.93, -0.07, 0.91, 0.91, 2.93, -0.07, 0.91, 0.92, 2.93, -0.07, 0.97, 0.99, 3.01, -0.08, 1.11, 1.19, 3.71, -0.08, 1.15, 1.15, 2.93, -0.07, 0.92, 0.91, 2.93, -0.07, 0.93, 0.92, 2.92, -0.07, 0.98, 0.98, 3.03, -0.06, -0.23, 0.99, 3.71, -0.08, 1.15, 1.15, 2.93, -0.07, 0.92, 0.91, 2.93, -0.07, 0.91, 0.92, 2.92, -0.07, 0.99, 0.99, 3.03, -0.06, 1.16, 1.03], "structure": {"cell_A": [[4.062, 0.0, 0.0], [0.0, 11.932, 0.0], [0.0, 0.0, 43.2]], "symbols": "Cu Cu Al Al Al Cu Cu Al Cu Al Cu Cu Al Al Al Cu Cu Al Cu Al Cu Cu Al Al Al Cu Cu Al Cu Al Cu Cu Al Al Al Cu Cu Al Cu Al Cu Cu Al Al Al Cu Cu Al Cu Al Cu Cu Al Al Al Cu Cu Al Cu Al Mn Ga Co Co Mn Ga Co Co Mn Ga Co Co Mn Ga Co Co Mn Ga Co Co Mn Ga Co Co Mn Ga Co Co Mn Ga Co Co Mn Ga Co Co Mn Ga Co Co Mn Ga Co Co Mn Ga Co Co Mn Ga Co Co Mn Ga Co Co Mn Ga Co Co", "substrate_atoms": 60, "positions_from_the_learned_potential_A": [[4.06, 2.42, 6.86], [2.03, 4.03, 6.91], [4.06, 0.18, 7.98], [2.03, 2.01, 8.06], [4.06, 4.26, 8.39], [2.03, 0.35, 9.72], [4.06, 1.96, 9.72], [2.03, 5.56, 10.94], [4.06, 4.13, 10.99], [2.03, 2.7, 11.0], [2.03, 0.35, 12.25], [4.06, 1.99, 12.32], [0.0, 4.07, 13.56], [4.06, 0.11, 13.78], [2.03, 2.12, 13.99], [2.03, 4.2, 15.24], [4.06, 5.84, 15.31], [4.06, 3.51, 16.56], [2.03, 2.06, 16.58], [0.0, 0.62, 16.61], [2.03, 4.24, 17.88], [0.0, 5.86, 17.9], [2.03, 1.97, 19.14], [0.0, 4.02, 19.38], [4.06, 0.04, 19.58], [0.0, 2.09, 20.78], [2.03, 3.8, 20.79], [2.03, 1.75, 22.2], [0.0, 11.9, 22.16], [0.0, 4.09, 22.26], [2.03, 8.39, 6.86], [4.06, 10.0, 6.91], [2.03, 6.15, 7.98], [4.06, 7.98, 8.06], [2.02, 10.23, 8.39], [4.06, 6.31, 9.72], [2.03, 7.93, 9.72], [4.06, 11.52, 10.94], [2.03, 10.1, 10.99], [4.06, 8.67, 11.0], [0.0, 6.32, 12.25], [2.03, 7.95, 12.32], [2.03, 10.03, 13.56], [2.03, 6.08, 13.78], [0.0, 8.09, 13.99], [4.06, 10.17, 15.24], [2.03, 11.81, 15.31], [2.03, 9.47, 16.56], [0.0, 8.03, 16.58], [2.03, 6.59, 16.61], [4.06, 10.21, 17.87], [2.03, 11.83, 17.89], [0.0, 7.93, 19.15], [2.03, 9.98, 19.36], [2.03, 6.01, 19.58], [2.03, 8.07, 20.79], [0.0, 9.77, 20.78], [0.0, 7.76, 22.25], [2.03, 5.93, 22.12], [2.03, 10.11, 22.22], [0.0, 3.95, 36.34], [2.04, 5.93, 36.34], [2.04, 3.95, 34.93], [0.0, 5.93, 34.93], [2.04, 5.93, 33.53], [0.0, 3.95, 33.53], [0.0, 5.93, 32.12], [2.04, 3.95, 32.12], [0.0, 3.95, 30.71], [2.04, 5.93, 30.71], [2.04, 3.95, 29.3], [0.0, 5.93, 29.3], [2.04, 5.93, 27.89], [0.0, 3.95, 27.89], [0.0, 5.93, 26.49], [2.04, 3.95, 26.49], [0.0, 3.95, 25.08], [2.04, 5.93, 25.08], [2.04, 3.95, 23.67], [0.0, 5.93, 23.67], [0.0, 11.9, 36.34], [2.04, 1.96, 36.34], [2.04, 11.9, 34.93], [0.0, 1.96, 34.93], [2.04, 1.96, 33.53], [0.0, 11.9, 33.53], [0.0, 1.96, 32.12], [2.04, 11.9, 32.12], [0.0, 11.9, 30.71], [2.04, 1.96, 30.71], [2.04, 11.9, 29.3], [0.0, 1.96, 29.3], [2.04, 1.96, 27.89], [0.0, 11.9, 27.89], [0.0, 1.96, 26.49], [2.04, 11.9, 26.49], [0.0, 11.9, 25.08], [2.04, 1.96, 25.08], [2.04, 11.9, 23.67], [0.0, 1.96, 23.67], [0.0, 7.92, 36.34], [2.04, 9.91, 36.34], [2.04, 7.92, 34.93], [0.0, 9.91, 34.93], [2.04, 9.91, 33.53], [0.0, 7.92, 33.53], [0.0, 9.91, 32.12], [2.04, 7.92, 32.12], [0.0, 7.92, 30.71], [2.04, 9.91, 30.71], [2.04, 7.92, 29.3], [0.0, 9.91, 29.3], [2.04, 9.91, 27.89], [0.0, 7.92, 27.89], [0.0, 9.91, 26.49], [2.04, 7.92, 26.49], [0.0, 7.92, 25.08], [2.04, 9.91, 25.08], [2.04, 7.92, 23.67], [0.0, 9.91, 23.67]], "relaxed_positions_A": [[4.06, 2.42, 6.86], [2.03, 4.03, 6.91], [4.06, 0.18, 7.98], [2.03, 2.01, 8.06], [4.06, 4.26, 8.39], [2.03, 0.35, 9.72], [4.06, 1.96, 9.72], [2.03, 5.56, 10.94], [4.06, 4.13, 10.99], [2.03, 2.7, 11.0], [2.03, 0.35, 12.25], [4.06, 1.99, 12.32], [0.0, 4.07, 13.56], [4.06, 0.11, 13.78], [2.03, 2.12, 13.99], [2.03, 4.2, 15.24], [4.06, 5.84, 15.31], [4.06, 3.51, 16.56], [2.03, 2.06, 16.58], [0.0, 0.62, 16.61], [2.03, 4.23, 17.87], [0.0, 5.87, 17.9], [2.03, 1.97, 19.18], [0.0, 4.03, 19.41], [4.06, 0.05, 19.58], [0.0, 2.09, 20.82], [2.03, 3.81, 20.84], [2.03, 1.74, 22.28], [0.0, 11.9, 22.18], [0.0, 4.1, 22.33], [2.03, 8.39, 6.86], [4.06, 10.0, 6.91], [2.03, 6.15, 7.98], [4.06, 7.98, 8.06], [2.02, 10.23, 8.39], [4.06, 6.31, 9.72], [2.03, 7.93, 9.72], [4.06, 11.52, 10.94], [2.03, 10.1, 10.99], [4.06, 8.67, 11.0], [0.0, 6.32, 12.25], [2.03, 7.95, 12.32], [2.03, 10.03, 13.56], [2.03, 6.08, 13.78], [0.0, 8.09, 13.99], [4.06, 10.17, 15.24], [2.03, 11.81, 15.31], [2.03, 9.47, 16.56], [0.0, 8.03, 16.58], [2.03, 6.59, 16.61], [4.06, 10.2, 17.87], [2.03, 11.84, 17.9], [0.0, 7.93, 19.19], [2.03, 9.99, 19.4], [2.03, 6.01, 19.58], [2.03, 8.06, 20.83], [0.0, 9.78, 20.83], [0.0, 7.76, 22.31], [2.03, 5.93, 22.15], [2.03, 10.12, 22.3], [0.0, 3.95, 36.36], [2.03, 5.93, 36.36], [2.03, 3.95, 34.96], [0.0, 5.93, 34.96], [2.03, 5.93, 33.55], [0.0, 3.95, 33.55], [0.0, 5.93, 32.14], [2.03, 3.95, 32.14], [0.0, 3.95, 30.73], [2.03, 5.93, 30.73], [2.03, 3.95, 29.32], [0.0, 5.93, 29.32], [2.03, 5.93, 27.92], [0.0, 3.95, 27.92], [0.0, 5.93, 26.48], [2.03, 3.94, 26.51], [0.0, 3.9, 25.09], [2.03, 5.94, 25.12], [2.03, 3.96, 23.63], [0.0, 5.94, 23.78], [0.0, 11.9, 36.36], [2.03, 1.96, 36.36], [2.03, 11.9, 34.96], [0.0, 1.96, 34.96], [2.03, 1.96, 33.55], [0.0, 11.9, 33.55], [0.0, 1.96, 32.14], [2.03, 11.9, 32.14], [0.0, 11.9, 30.73], [2.03, 1.96, 30.73], [2.03, 11.9, 29.32], [0.0, 1.96, 29.32], [2.03, 1.95, 27.92], [0.0, 11.9, 27.92], [0.0, 1.95, 26.51], [2.03, 11.9, 26.5], [0.0, 11.9, 25.1], [2.03, 1.98, 25.11], [2.03, 11.9, 23.8], [0.0, 1.95, 23.61], [0.0, 7.92, 36.36], [2.03, 9.91, 36.36], [2.03, 7.92, 34.96], [0.0, 9.91, 34.96], [2.03, 9.91, 33.55], [0.0, 7.92, 33.55], [0.0, 9.91, 32.14], [2.03, 7.92, 32.14], [0.0, 7.92, 30.73], [2.03, 9.91, 30.73], [2.03, 7.92, 29.32], [0.0, 9.91, 29.32], [2.03, 9.91, 27.92], [0.0, 7.92, 27.92], [0.0, 9.92, 26.51], [2.03, 7.93, 26.51], [0.0, 7.96, 25.09], [2.03, 9.88, 25.12], [2.03, 7.91, 23.61], [0.0, 9.92, 23.63]], "largest_force_eV_per_A": 0.037}, "run_times": ["structure search with the learned potential PET-MAD and D3 (120 atoms): 187 s on 16 vCPUs (AMD EPYC).", "r²SCAN+rVV10 relaxation of a slab in our DFT code, 10 runs (60 to 120 atoms): 88 to 4,148 s each on 16 vCPUs (AMD EPYC, Intel Xeon).", "r²SCAN+rVV10 single point of a slab in our DFT code, 3 runs (120 atoms): 575 to 883 s each on 60 vCPUs (AMD EPYC, Intel Xeon).", "r²SCAN+rVV10 single point of a slab in our DFT code, 4 runs (60 atoms): 86 to 488 s each on 16 vCPUs (AMD EPYC, Intel Xeon)."]}